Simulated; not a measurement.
{"formula": "TiPtSn", "space_group": "F-43m", "property": "lattice thermal conductivity", "of": {"temperature_K": 600}, "method": {"name": "the phonons' Boltzmann equation with three-phonon, four-phonon and isotope scattering, and wave-like tunnelling between branches, on forces from r²SCAN", "program": "The DFT code, phono3py 4.13 and FourPhonon 1.3, with our own scripts for the force constants", "known_error": "In our test of r²SCAN near 300 K on 44 crystals that are bonded in three dimensions, it lay typically 13% above single crystals' measured values and 50% above polycrystals', and one in ten was off by a factor of 2."}, "notes": ["The conductivity is a mean over directions, for the perfect lattice as it is at 0 K, whether or not that survives to this temperature.", "The force constants were fitted to the forces in 78 randomly displaced supercells, with Born charges found by perturbation theory with r²SCAN.", "The strongest bonds set the cubic forces' share, which says little of a loosely held atom.", "The carriers' medians are weighted by the heat that each mode carries, and that of the free path needn't be the product of the other two. These medians follow whichever modes still carry the heat, so more scattering can raise them.", "Branches are counted from the lowest at each wavevector.", "The phonons' mesh has 4,913 wavevectors, and a listed mode's share of the heat is that of all its equivalent wavevectors together. The modes nearest Γ also stand for the longer waves that the mesh misses, so their shares, and those of the lowest frequencies, depend on the mesh.", "Tunnelling between branches is in the conductivity, and is left out of the shares of the heat and of the medians.", "The grains' walls are taken to scatter every phonon.", "Wavevectors q are in the reciprocal axes of the conventional cell.", "The values leave out spin–orbit coupling.", "The remaining notes are on the crystal's structure and ground state.", "In an intermetallic compound, boride, carbide or silicide of a transition metal, the gap in r²SCAN can be too wide as well as too narrow.", "With spin–orbit coupling a gap in r²SCAN is usually too narrow, so it needn't be nearer the real one than the gap without."], "structure": {"cell": {"a": 6.188}, "sites": [["Ti", "4a", 0, 0, 0], ["Pt", "4c", 0.25, 0.25, 0.25], ["Sn", "4b", 0.5, 0.5, 0.5]], "relaxed_in": "r²SCAN", "starting_structure": "a measured one from the Crystallography Open Database"}, "values": {"conductivity_W_per_m_K": 8.7, "isotopically_pure_conductivity_W_per_m_K": 8.8, "conductivity_in_100_nm_grains_W_per_m_K": 4.8, "frequency_below_which_heat_is_carried_in_100_nm_grains_cm-1": {"50%": 71, "90%": 163}, "percent_of_heat_by_the_lowest_three_branches_in_100_nm_grains": 87, "lattice_thermal_diffusivity_mm2_per_s": 4.2, "isochoric_heat_capacity_MJ_per_m3_K": 2.06, "heat_carriers": {"median_free_path_nm": 62, "median_speed_km_per_s": 2.4, "median_lifetime_ps": 22, "percent_of_heat_capacity_that_carries_half_the_heat": 0.97}, "frequency_below_which_heat_is_carried_cm-1": {"50%": 53, "90%": 117}, "percent_of_heat_by_frequency_cm-1": {"0 to 20": 11, "20 to 40": 27, "40 to 60": 18, "60 to 80": 20, "80 to 100": 10, "100 to 120": 5, "120 to 140": 2, "140 to 160": 2, "160 to 180": 2, "over 180": 4}, "percent_of_heat_by_branch": {"1": 26, "2": 25, "3": 41, "4": 3, "5": 0, "6": 1, "7 to 9": 4}, "modes_that_carry_the_most_heat": [{"branch": 3, "at": "q = (1/17, 1/17, 1/17)", "equivalent_wavevectors": 8, "frequency_cm-1": 27, "speed_km_per_s": 4.8, "lifetime_ps": 170, "percent_of_heat": 9.6}, {"branch": 3, "at": "q = (2/17, 0, 0)", "equivalent_wavevectors": 6, "frequency_cm-1": 29, "speed_km_per_s": 4.5, "lifetime_ps": 120, "percent_of_heat": 4.1}, {"branch": 3, "at": "q = (3/17, 1/17, 1/17)", "equivalent_wavevectors": 24, "frequency_cm-1": 49, "speed_km_per_s": 4.4, "lifetime_ps": 32, "percent_of_heat": 3.2}, {"branch": 1, "at": "q = (1/17, 1/17, 1/17)", "equivalent_wavevectors": 8, "frequency_cm-1": 13, "speed_km_per_s": 2.4, "lifetime_ps": 220, "percent_of_heat": 3.0}, {"branch": 2, "at": "q = (1/17, 1/17, 1/17)", "equivalent_wavevectors": 8, "frequency_cm-1": 13, "speed_km_per_s": 2.4, "lifetime_ps": 220, "percent_of_heat": 3.0}, {"branch": 1, "at": "q = (3/17, 1/17, 1/17)", "equivalent_wavevectors": 24, "frequency_cm-1": 26, "speed_km_per_s": 2.5, "lifetime_ps": 69, "percent_of_heat": 2.1}, {"branch": 2, "at": "q = (3/17, 1/17, 1/17)", "equivalent_wavevectors": 24, "frequency_cm-1": 27, "speed_km_per_s": 2.5, "lifetime_ps": 67, "percent_of_heat": 2.1}, {"branch": 3, "at": "q = (4/17, 2/17, 0)", "equivalent_wavevectors": 24, "frequency_cm-1": 65, "speed_km_per_s": 4.1, "lifetime_ps": 26, "percent_of_heat": 2.0}], "heat_capacity_weighted_anharmonic_linewidth_percent_of_frequency": 1.2, "cubic_forces_at_classical_thermal_displacements_percent_of_harmonic": 21, "four_phonon_percent_of_heat_carrying_phonons_scattering": 9, "tunnelling_percent_of_conductivity": 1}, "ground_state": {"method": "r²SCAN", "program": "dft", "energy_above_hull_meV_per_atom": 0, "magnetic_order": "none"}, "notes_on_the_results": {"notes": ["The conductivity would be 10% higher without four-phonon scattering, and 3% lower in the relaxation-time approximation.", "Our own correction for the longest sound waves, which phono3py's mesh samples poorly, gives 11% of the conductivity.", "By the fitted force constants, the lowest optical mode at Γ is 182 cm⁻¹, with 61% of its kinetic energy on Sn and 39% on Pt; and the lowest mode of the waves that double the cell, at L, is 79 cm⁻¹, moving the atoms mostly across the wavevector, with 68% of its kinetic energy on Pt and 29% on Sn.", "A separate calculation of its harmonic spectrum, by frozen waves, found no imaginary mode at its own wavevectors."]}, "run_times": {"this_property": ["Drawing of randomly displaced supercells: 1 s on 4 vCPUs (AMD EPYC).", "r²SCAN single point, 76 runs: from 10 s (21 atoms, 16 k-points) to 91 s (27 atoms, 16 k-points) on 4 vCPUs, summing to 47 min.", "r²SCAN single point, 6 runs (30 atoms): from 10 s (18 k-points) to 61 s (3×3×3 k-mesh) on 16 vCPUs, summing to 3.1 min.", "r²SCAN DFPT permittivity and Born charges with their ground state (3 atoms, 6×6×6 k-mesh, further k-points of its own for the field's response): 33 s on 4 vCPUs (AMD EPYC 7R43).", "phono3py and FourPhonon, phonon Boltzmann transport with three-phonon scattering and randomly sampled four-phonon processes, after a fit of force constants to given forces (3 atoms, 4,913 three-phonon q-points): 62 s on 16 vCPUs (Intel Xeon).", "Together these used 4.3 vCPU-hours."]}}